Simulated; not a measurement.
{"formula": "CuNb13O33", "space_group": "C2/m", "property": "point defect", "of": {"defect": "Ti on Nb's site", "site": ["Nb", "4i", 0.2927, 0, 0.8726]}, "method": {"name": "r²SCAN supercell at one k-point, searched from several starting structures in PBEsol, relaxed in VASP, given its energies by single points in our DFT code, corrected for its size, and set against HSE06's band edges", "program": "VASP 6.6.1 for the supercells' structures, with our DFT code for their energies, our DFT code for the band edges and the permittivity, and pydefect 0.10.1 for the correction", "known_error": "Twenty-four acceptors' levels were 0.26 eV from measured ones on average, and mostly too deep; formation energies were 0.5 eV off for Schottky and Frenkel pairs, nearly all in halides, and a like calculation of neutral oxygen vacancies was 0.8 eV off. All those tests but the oxygen vacancies' had VASP's energies for the supercells, and not our DFT code's. The cells weren't relaxed again in our DFT code, which would usually change the energies only slightly."}, "notes": ["Where Ti has a partly filled d or f shell, its levels are less sure, since r²SCAN misplaces such a shell.", "Only the nearest neighbours are listed, so longer bonds may be left out.", "The remaining notes are on the crystal's structure and ground state.", "r²SCAN binds monovalent Cu in oxides too weakly against divalent Cu and the metal, by about 0.1 eV for each Cu atom in our test against measurement. So it makes Cu₂O unstable against CuO and Cu, though the real one is stable.", "r²SCAN puts Cu's and Ag's filled d levels too high, so such a compound's gap is typically 0.8 to 1.5 eV too narrow, and can close."], "caution": "Some of these results are doubtful; see the notes after them.", "structure": {"cell": {"a": 22.619, "b": 3.811, "c": 15.502, "beta": 91.55}, "sites": [["Cu", "2a", 0, 0, 0], ["Nb", "2c", 0, 0, 0.5], ["Nb", "4i", 0.0694, 0, 0.7285], ["Nb", "4i", 0.088, 0, 0.1805], ["Nb", "4i", 0.1389, 0, 0.9665], ["Nb", "4i", 0.156, 0, 0.4082], ["Nb", "4i", 0.2242, 0, 0.6384], ["Nb", "4i", 0.2927, 0, 0.8726], ["O", "2d", 0, 0.5, 0.5], ["O", "4i", 0.0125, 0, 0.2116], ["O", "4i", 0.0345, 0, 0.6198], ["O", "4i", 0.0731, 0, 0.0486], ["O", "4i", 0.0825, 0, 0.4531], ["O", "4i", 0.102, 0, 0.8649], ["O", "4i", 0.129, 0, 0.2896], ["O", "4i", 0.1526, 0, 0.6931], ["O", "4i", 0.1821, 0, 0.113], ["O", "4i", 0.1959, 0, 0.5267], ["O", "4i", 0.2235, 0, 0.9307], ["O", "4i", 0.2512, 0, 0.3624], ["O", "4i", 0.2664, 0, 0.7637], ["O", "4i", 0.3201, 0, 0.5989], ["O", "4i", 0.3456, 0, 0.0028], ["O", "4i", 0.3884, 0, 0.8336], ["O", "4i", 0.4294, 0, 0.2536]], "relaxed_in": "r²SCAN", "starting_structure": "a measured one from the Crystallography Open Database"}, "values": {"host_band_gap_eV": 1.97, "stable_charges": [-1], "further_charges_may_be_stable": true, "transition_levels": [], "formation_energy_with_fermi_level_at_valence_band_top_eV": {"-1": 1.42}, "formation_energy_with_fermi_level_in_mid_gap_eV": 0.43, "growth_for_these_energies": {"favours_the_defect": "most", "chemical_potentials_from_elements_at_0_K_eV": {"Ti": -6.9, "Nb": -6.26}, "in_equilibrium_with": ["elemental Cu", "solid CuO from the Materials Project", "solid Nb₂O₅ from the Materials Project", "solid TiO₂ from the Materials Project"]}}, "ground_state": {"method": "r²SCAN", "program": "our DFT code", "energy_above_hull_meV_per_atom": 3, "magnetic_order": "none"}, "notes_on_the_results": {"notes": ["By its imaginary polar vibration the perfect crystal would distort at 0 K, and these numbers are for the undistorted form.", "Charges from +1 to −1 were calculated, in a supercell of 141 atoms whose images lie 11.4 Å apart. There, at one mean-value k-point, away from Γ, VASP relaxed eleven defect structures with PBEsol, and then, with r²SCAN, the best at each charge that the defect held. A relaxation stops, often at its first step in the second functional, once it is predicted to gain under 4 meV more in the first or 8 meV in the second, and that gain is counted. One that runs out of steps may have up to 50 meV left. The size correction (after Kumagai and Oba) uses a static permittivity taken as 42 to over 200 by axis. In our DFT code's perturbation theory with r²SCAN a polar vibration is imaginary, at 131i cm⁻¹, so the crystal has no static permittivity of its own, and that vibration is taken as real and very soft. Of three sites it is on the one that is lowest at a charge of −1, by 0.08 and 0.48 eV in PBEsol. Its other charges were started only there, and on another site its levels may differ. Of the seven sites that Nb has, only three were calculated.", "Aligned by the mean electrostatic potential, HSE06's valence-band top lies 0.67 eV below r²SCAN's, and its conduction-band bottom 0.26 eV above r²SCAN's, whose gap is 1.04 eV with the supercell's settings. Unless it is said below, a deep level stays put while those edges move, so its depth changes by that edge's shift.", "The formation energies and levels are from single points in our DFT code with r²SCAN, at the same k-point, on the structures that VASP relaxed: the perfect cell's and the defect's at charges of +1 and −1, and also as the trapped hole distorts it. The elements' energies are our DFT code's too, as the chemical potentials are. The structures, the spins, the orbitals that decide which states count and the relaxation that follows a capture are VASP's. So are r²SCAN's own gap and band edges above, and the energy by which the perfect crystal traps a carrier, which therefore compares only roughly with the energies here.", "It isn't known whether the defect can turn positive.", "At a charge of −1, it has 4 O at 1.74 to 1.99 Å, where Nb had 4 O at 1.78 to 2.00 Å. At a charge of 0 the defect has the localised hole. 71% of its orbital is on one Cu, with 10% on one O nearby. The Cu's 2 bonds to O, of 1.79 Å, shorten by 0.02 Å. Farther out, two Nb at 3.36 to 7.19 Å move most, by 0.09 Å outwards.", "These energies put the crystal 3 meV per atom above its competing phases of other formulas, which is within the functional's error, so it is taken as level with them, which narrows the chemical potentials' range or fixes them.", "The following capture's numbers are only for information, and aren't settled, since the energy of one of its two charges isn't. At a charge of 0 the defect can capture an electron from the conduction-band bottom, which frees 1.50 eV. The atoms then move, by 2.0 amu^½ Å in mass-weighted distance, and give 0.53 eV to phonons, so the emission peaks at 0.98 eV. Of that relaxation, 0.25 eV is the correction for the cell's size, mostly for the ions' polarisation beyond it. The motion and its forces are only those within the cell. By the forces that set off that motion, the phonons' mean energy is 73 meV, and so the Huang–Rhys factor is 7.3. That makes the band 0.46 eV wide at half its height in the cold, and 0.49 eV at 300 K. The two states' parabolas cross 0.45 eV up, which is the classical barrier to capture without light. Any error in HSE06's gap passes into these energies.", "A hole traps itself beside it by 0.49 eV, and in the perfect crystal by 0.36 eV, both by VASP, so the defect hardly binds it, and the energy and levels at a charge of 0 aren't counted.", "These numbers aren't settled, and are only for information. With the Fermi level at the valence-band top, the formation energy came out at 2.62 eV at a charge of +1 and 0.94 eV at 0. A localised carrier's energy is from an orbital of the distorted cell without it, and moves with its band edge from r²SCAN to HSE06. Counted from the valence-band top, the runs put the level (0/−1) at 0.47 eV.", "O₂ is taken as no richer than at 1000 K and 1 bar, and all else is at 0 K. With the Fermi level less than 0.56 eV below the conduction-band bottom its energy is below zero, so it would form until it had pushed the Fermi level back."]}, "run_times": {"this_property": ["Our DFT code, r²SCAN single point (47 atoms, 20 k-points): 11 s on 16 vCPUs (AMD EPYC).", "Our DFT code, HSE06 single point with band energies (47 atoms, 20 k-points, bands at 3 k-points): 8.5 min on 32 vCPUs (Intel Xeon).", "Our DFT code, r²SCAN single point with band energies (47 atoms, 40 k-points, bands at 4 k-points): 11 s on 16 vCPUs (AMD EPYC).", "Our DFT code, r²SCAN DFPT Γ-point phonons, permittivity and Born charges with their ground state (47 atoms, 40 k-points, further k-points of its own for the field's response): 9.4 min on 16 vCPUs (AMD EPYC).", "pydefect, finite-size charge corrections, 17 runs: 2 to 6 s each on 4 vCPUs, summing to 61 s.", "Our DFT code, r²SCAN single point, 4 runs (141 atoms, 1 k-point): from 80 s to 3.0 min (both of those: charged cell) on 4 vCPUs (Intel Xeon), summing to 8.8 min.", "Our DFT code, r²SCAN single point with band energies (47 atoms, 40 k-points, bands at 13 k-points): 73 s on 4 vCPUs (Intel Xeon).", "Its runs, timed or not, include those on the perfect crystal, and any on an element, but not those behind its hull of competing phases."]}}